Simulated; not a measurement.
{"formula": "ZnSeO4·H2O", "space_group": "C2/c", "property": "surface energy and band edges", "of": {"face": "(1 1 1)", "termination": "H, with H at 0.23 Å, O at 0.37 Å, O at 0.49 Å and O at 1.82 Å beneath it as cut"}, "method": {"name": "r²SCAN on a slab, with HSE06 for the band edges that are marked so", "program": "dft", "known_error": "In our tests on ten faces, ionisation energies were on average 0.4 eV off in HSE06 and 0.8 in r²SCAN, and up to 1.1 and 1.7 too low (MgO), and seven faces' affinities 0.3 and 0.4 eV off on average, and up to 0.9 and 1.2; the surface energy is untested."}, "notes": ["The band edges are the crystal's own, and leave out the face's states in the gap.", "The cut isn't flat, but goes round some atoms.", "The cut breaks 7.2 Zn–O (2.06 to 2.20 Å) bonds per nm², besides 3.6 H···O (1.75 Å) hydrogen bonds, for the two new faces together.", "The slab is bare and stoichiometric. A learned potential (PET-OMat) chose its cut and starting positions, from which r²SCAN relaxed it, with its middle held. A reconstruction may have been missed.", "The remaining notes are on the crystal's structure and ground state.", "The gap in r²SCAN is typically 20 to 30% too narrow, by our tests."], "values": {"surface_energy_J_per_m2": 0.41, "ionisation_energy_eV": 7.92, "electron_affinity_eV": 4.25, "ionisation_energy_hse06_eV": 8.94, "electron_affinity_hse06_eV": 3.84, "gap_at_face_eV": 3.4, "filled_surface_states_above_valence_top_eV": 0.27, "tensile_surface_stress_averaged_over_directions_N_per_m": 0.6, "outer_atoms_move_out_from_slab_middle_A": {"H": -0.01}}, "structure": {"cell": {"a": 6.997, "b": 8.063, "c": 7.62, "beta": 116.27}, "sites": [["Zn", "4c", 0.25, 0.25, 0], ["H", "8f", 0.081, 0.0485, 0.7025], ["Se", "4e", 0, 0.4149, 0.25], ["O", "4e", 0, 0.8788, 0.25], ["O", "8f", 0.0124, 0.3002, 0.078], ["O", "8f", 0.2158, 0.467, 0.8456]], "relaxed_in": "r²SCAN", "starting_structure": "a calculated one from the Materials Project", "slab": {"atoms": 90, "thickness_A": 17.4, "surface_cell": {"a": 5.34, "b": 10.5, "gamma": 98.0}}}, "ground_state": {"method": "r²SCAN", "program": "dft", "energy_above_hull_meV_per_atom": 0, "magnetic_order": "none"}, "notes_on_the_results": {"notes": ["Another cut of this face gives 0.42 J/m²."]}, "run_times": {"this_property": ["The learned potential PET-OMat, first guess at the structure, which DFT may not use (18 atoms): 11 s on 4 vCPUs (AMD EPYC).", "The learned potential PET-OMat, screening and relaxations of candidate slabs, 3 runs (at most 128 atoms): from 3.8 min (1 face) to 17 min (12 faces) on 16 vCPUs (AMD EPYC), summing to 25 min.", "r²SCAN relaxation in a fixed cell, 10 runs (cell with vacuum): from 17 s (54 atoms, 9 k-points, 5 steps) to 1.8 min (108 atoms, 6 k-points, 14 steps) on 16 vCPUs (AMD EPYC), summing to 7.0 min.", "r²SCAN single point, 13 runs (cell with vacuum): from 11 s (54 atoms, 6 k-points) to 33 s (90 atoms, 8 k-points) on 16 vCPUs, summing to 4.0 min.", "r²SCAN single point, 5 runs: from 10 s (18 atoms, 54 k-points) to 24 s (54 atoms, 4 k-points, cell with vacuum) on 4 vCPUs (AMD EPYC), summing to 82 s.", "r²SCAN single point with band energies, 5 runs (cell with vacuum): from 43 s (90 atoms, 9 k-points, bands at 20 k-points) to 61 s (108 atoms, 6 k-points, bands at 17 k-points) on 16 vCPUs (AMD EPYC), summing to 4.6 min.", "r²SCAN single point with band energies, 2 runs (18 atoms, bands at 1 k-point): 6 s (30 k-points) and 8 s (45 k-points) on 4 vCPUs.", "HSE06 single point, 6 runs: from 12 s (18 atoms, 30 k-points) to 90 s (72 atoms, 4 k-points, cell with vacuum) on 16 vCPUs (AMD EPYC), summing to 5.8 min.", "Together these used 12 vCPU-hours.", "These runs were for 5 cuts of its faces together."]}}